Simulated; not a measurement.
{"formula": "C14H26CdN2O12", "space_group": "P-1", "property": "refractive index and optical absorption", "method": {"name": "r²SCAN+rVV10 by independent particles, moved to HSE06's gap, without excitons, local fields, phonons or spin–orbit coupling", "program": "dft", "known_error": "In our tests on 54 crystals with direct gaps over 1.2 eV, it missed the refractive index measured below the gap by 3% on average, while Abbe numbers were about a quarter too high, and absorption near the edge was often only half the measured."}, "notes": ["Local fields would lower the index and the absorption most for light polarised perpendicular to its chains.", "Coordinates of k are in the reciprocal axes of the conventional cell.", "The remaining notes are on the crystal's structure and ground state.", "The gap in r²SCAN+rVV10 is typically 20 to 30% too narrow, by our tests."], "structure": {"cell": {"a": 6.856, "b": 7.74, "c": 9.915, "alpha": 80.62, "beta": 88.59, "gamma": 70.16}, "sites": [["N", "2i", 0.0588, 0.7924, 0.2007], ["H", "2i", 0.0583, -0.0117, 0.6923], ["H", "2i", 0.1048, 0.1795, 0.4808], ["H", "2i", 0.126, 0.3444, 0.3107], ["H", "2i", 0.1621, 0.5574, 0.1089], ["H", "2i", 0.2603, 0.1033, 0.1694], ["H", "2i", 0.2459, 0.2107, 0.0185], ["H", "2i", 0.3312, 0.7671, 0.8591], ["H", "2i", 0.423, 0.8032, 0.9948], ["H", "2i", 0.3684, 0.3949, 0.8303], ["H", "2i", 0.4062, 0.9072, 0.4015], ["H", "2i", 0.4345, 0.1831, 0.8107], ["H", "2i", 0.4125, 0.3765, 0.602], ["H", "2i", 0.5109, 0.0476, 0.3361], ["Cd", "1a", 0, 0, 0], ["C", "2i", 0.011, 0.5611, 0.4371], ["C", "2i", 0.0151, 0.1378, 0.6863], ["C", "2i", 0.0416, 0.2469, 0.5674], ["C", "2i", 0.0852, 0.4902, 0.3177], ["C", "2i", 0.1068, 0.6094, 0.2031], ["C", "2i", 0.3923, 0.6554, 0.637], ["C", "2i", 0.4499, 0.4988, 0.5582], ["O", "2i", 0.1625, 0.1786, 0.0942], ["O", "2i", 0.3201, 0.8616, 0.9187], ["O", "2i", 0.3451, 0.6171, 0.76], ["O", "2i", 0.3956, 0.8125, 0.5808], ["O", "2i", 0.3886, 0.2671, 0.8782], ["O", "2i", 0.4326, 0.9704, 0.3123]], "relaxed_in": "r²SCAN+rVV10", "starting_structure": "a measured one from the Crystallography Open Database"}, "values": {"refractive_index_at_long_wavelengths": 1.67, "electronic_permittivity": 2.8, "refractive_index_at_589_nm": 1.71, "refractive_index_at_589_nm_by_polarisation": {"at 20° from a": 1.49, "at 23° from b": 1.75, "at 31° from c": 1.87}, "birefringence_at_long_wavelengths": 0.331, "birefringence_at_589_nm": 0.374, "abbe_number": 25, "onset_of_direct_absorption_at_1_per_μm_eV": 4.18, "onset_above_band_gap_eV": 0.0, "onset_of_direct_absorption_at_10_per_μm_eV": 4.53, "direct_absorption_at_589_nm_per_μm": 0, "efficiency_of_an_ideal_solar_cell_0.5_μm_thick_by_direct_absorption_percent": 0.0}, "ground_state": {"method": "r²SCAN+rVV10", "program": "dft", "energy_above_hull_meV_per_atom": 116, "magnetic_order": "none"}, "notes_on_the_results": {"notes": ["Every transition is moved up by 1.02 eV, which makes the least direct gap 4.18 eV, as in HSE06. That is also its band gap.", "The transition across r²SCAN+rVV10's least direct gap, at the zone-boundary point k = (0.5, 0, −0.5), is forbidden or nearly so: its Kane energy 2|p|²/m is under 0.01 eV. The first transition at that point whose mean Kane energy is 1 eV or more lies 1.06 eV higher.", "Some polarisation reaches 1 per μm at 4.18 eV, and at 4.95 eV all of them do, a spread of 0.77 eV. The first polarisation lies at 47° from b and the last at 22° from a, 65° apart.", "Up to 11 eV, the mean ε₂, smoothed, has 5 peaks, of which the lowest in energy and the most prominent are 2.9 at 5.3 eV, 1.7 at 6.1 eV, 2.0 at 6.9 eV and 1.4 at 8.6 eV.", "The onsets share the error of HSE06's gap. In our tests on crystals other than halides to which it gave 4 to 6 eV, HSE06 missed 14 measured band gaps by 0.4 eV on average, nearly always too narrow, and 28 edges of absorption by as much, either way.", "The remaining notes are on the crystal's structure and ground state.", "Its volume ends 8% smaller than in the measured structure from which it began. The calculation leaves out thermal and zero-point expansion."]}, "run_times": {"this_property": ["HSE06 single point with band energies (55 atoms, 12 k-points, bands at 6 k-points): 30 s on 16 vCPUs (AMD EPYC).", "r²SCAN+rVV10 single point with independent-particle optics, 2 runs (55 atoms, 40 k-points): 34 s (1 k-point for the optics, 75 empty bands) and 5.5 min (125 empty bands) on 16 vCPUs (AMD EPYC).", "Together these used 1.7 vCPU-hours."]}}